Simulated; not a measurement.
{"formula": "TlBiMnF6", "space_group": "P-31c", "property": "electric field gradients and quadrupole couplings", "method": {"name": "r²SCAN+U (U = 1.7 eV on Mn)", "program": "dft", "known_error": "In our tests on 74 crystals, none a known magnet or with a U, 83 quadrupole couplings lay typically 10% from the measured ones, but small ones can be far off, and in four salts with nearly degenerate d orbitals Fe's Mössbauer splittings were mostly 1.6 to 3 times too large."}, "notes": ["The gradients are for atoms at rest. Vzz is the tensor's principal value of largest size. A coupling is the size of eQVzz/h, for the isotope's tabulated quadrupole moment Q (Stone, IAEA, INDC(NDS)-0833, 2021, and for Bi arXiv:2503.19488). The gradients are calculated with harder PAW data than usual, which can change the gradients at elements other than Bi by about a tenth.", "Spin–orbit coupling is left out, which can move the gradients at and beside Tl and Bi. In our tests it moved some heavy elements' by next to nothing, and Bi's in Bi₂Se₃ by over half.", "The gradients are those of the magnetic state, whose order, uneven filling of the orbitals or slight distortion can give a site a gradient or an asymmetry that the structure's symmetry forbids. Where it makes a site's atoms differ, the largest is given. An NQR line leaves out the hyperfine field of that order, which would split it.", "The remaining notes are on the crystal's structure and ground state.", "In our tests on five chlorides and bromides, the gap in r²SCAN with a U was up to 1.5 eV too narrow. We have tested no fluoride, whose gap may be several eV too narrow.", "With spin–orbit coupling a gap in r²SCAN+U is usually too narrow, so it needn't be nearer the real one than the gap without.", "r²SCAN+U can choose the wrong magnetic order, or give one to a crystal that really has none."], "caution": "Some of these results are doubtful; see the notes after them.", "structure": {"cell": {"a": 6.008, "c": 11.139}, "sites": [["Tl", "2b", 0, 0, 0], ["Bi", "2c", "1/3", "2/3", 0.25], ["Mn", "2d", "2/3", "1/3", 0.25], ["F", "12i", 0.0179, 0.3878, 0.6473]], "relaxed_in": "r²SCAN+U (U = 1.7 eV on Mn)", "starting_structure": "a calculated one from the Alexandria database"}, "values": {"sites": {"Tl": {"Vzz_1e21_V_per_m2": -0.34, "asymmetry": 0.0}, "Bi": {"Vzz_1e21_V_per_m2": 12.4, "asymmetry": 0.0, "Vzz_axis": "along c", "isotope": "209Bi", "quadrupole_coupling_size_MHz": 126, "highest_NQR_line_MHz": 21.1}, "Mn": {"Vzz_1e21_V_per_m2": 1.45, "asymmetry": 0.0, "isotope": "55Mn", "quadrupole_coupling_size_MHz": 11.6, "highest_NQR_line_MHz": 3.47}, "F": {"Vzz_1e21_V_per_m2": 4.28, "asymmetry": 0.98}}}, "ground_state": {"method": "r²SCAN+U", "program": "dft", "energy_above_hull_meV_per_atom": 94, "magnetic_order": "ferromagnetic", "kind_of_order_is_decided_in_this_method": false}, "notes_on_the_results": {"notes": ["By Löwdin's projections, Bi's p orbital along the axis of Vzz holds 0.39 electrons, and the two across it 0.43 each on average. These counts move charge from anions to cations, so they compare only between sites with like neighbours, and to about 0.03 electron. In our tests an imbalance of under 0.2 electron followed the gradient poorly.", "Where the asymmetry is near 1, Vzz's sign and axis say little.", "The remaining notes are on the crystal's structure and ground state.", "The magnetic order is undecided, since the lowest states are too close to rank with confidence.", "The gap depends on the order: in r²SCAN+U and on the same k-points, another state, with opposed spins and no net moment, has a gap that is 0.15 eV wider."]}, "run_times": {"this_property": ["r²SCAN+U single point with electric field gradients (18 atoms, 144 k-points, spin-polarised, 800 eV cutoff): 55 s on 16 vCPUs (Intel Xeon).", "r²SCAN+U single point (18 atoms, 144 k-points, spin-polarised): 32 s on 16 vCPUs (Intel Xeon).", "Together these used 23 vCPU-minutes."]}}